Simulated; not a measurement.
{"formula": "CsLiAg2Cl4", "space_group": "I-42m", "property": "refractive index and optical absorption", "method": {"name": "r²SCAN+rVV10 by independent particles, moved to HSE06's gap, without excitons, local fields, phonons or spin–orbit coupling", "program": "dft", "known_error": "In our tests on 54 crystals with direct gaps over 1.2 eV, it missed the refractive index measured below the gap by 3% on average, while Abbe numbers were about a quarter too high, and absorption near the edge was often only half the measured."}, "notes": ["The onsets share the error of HSE06's gap. In our tests on 80 compounds of Cu or Ag, HSE06 missed the measured gap by 0.35 eV on average, and was usually too narrow.", "The remaining notes are on the crystal's structure and ground state.", "r²SCAN+rVV10 puts Cu's and Ag's filled d levels too high, so such a compound's gap is typically 1 to 2 eV too narrow, and can close."], "values": {"refractive_index_at_long_wavelengths": 1.79, "electronic_permittivity": 3.19, "refractive_index_at_589_nm": 1.82, "refractive_index_at_589_nm_by_polarisation": {"across c": 1.86, "along c": 1.74}, "birefringence_at_long_wavelengths": 0.1, "birefringence_at_589_nm": 0.114, "abbe_number": 31, "onset_of_direct_absorption_at_1_per_μm_eV": 4.1, "onset_above_band_gap_eV": 0.9, "onset_of_direct_absorption_at_10_per_μm_eV": 4.99, "direct_absorption_at_589_nm_per_μm": 0, "efficiency_of_an_ideal_solar_cell_0.5_μm_thick_by_direct_absorption_percent": 0.0}, "structure": {"cell": {"a": 6.934, "c": 8.631}, "sites": [["Cs", "2a", 0, 0, 0], ["Li", "2b", 0, 0, 0.5], ["Ag", "4d", 0, 0.5, 0.25], ["Cl", "8i", 0.1921, 0.1921, 0.3398]], "relaxed_in": "r²SCAN+rVV10", "starting_structure": "a calculated one from the Alexandria database"}, "ground_state": {"method": "r²SCAN+rVV10", "program": "dft", "energy_above_hull_meV_per_atom": 53, "magnetic_order": "none"}, "notes_on_the_results": {"notes": ["Every transition is moved up by 1.03 eV, which makes the least direct gap 3.77 eV, as in HSE06. The band gap in HSE06 is 3.20 eV, and without phonons nothing is absorbed between the two.", "The transition across r²SCAN+rVV10's least direct gap, at Γ, is forbidden or nearly so: its Kane energy 2|p|²/m is under 0.01 eV. The first transition at that point whose mean Kane energy is 1 eV or more lies 0.61 eV higher.", "Direct absorption that is under 1 per μm, but can still matter in a thick piece, begins at the least direct gap of 3.77 eV.", "Some polarisation reaches 1 per μm at 4.06 eV, and at 4.16 eV all of them do, a spread of 0.10 eV. By axis, it is first reached at 4.16 eV across c and 4.06 eV along c.", "Up to 11 eV, the mean ε₂, smoothed by 0.1 eV, has peaks of 2.0 at 5.7 eV and 2.2 at 7.5 eV."]}, "run_times": {"this_property": ["HSE06 single point with band energies (8 atoms, 75 k-points, bands at 3 k-points): 21 s on 16 vCPUs (Intel Xeon).", "r²SCAN+rVV10 single point with independent-particle optics (8 atoms, 72 k-points, 36-point k-mesh for the optics, 77 bands, k·p interpolation between the k-points): 31 s on 4 vCPUs (Intel Xeon).", "r²SCAN+rVV10 single point with independent-particle optics (8 atoms, 72 k-points, 1 k-point for the optics, 17 empty bands): 16 s on 4 vCPUs (Intel Xeon).", "Together these used 8.7 vCPU-minutes."]}}